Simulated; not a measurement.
{"material": "amorphous Ti₀.₇Ga₀.₃O₁.₃₅N₀.₃₄ on 4H-SiC", "family": "amorphous insulators on GaN and silicon carbide", "design": {"channel": "4H-SiC", "host": "Ti", "guest": "Ga", "share": 0.3, "nitrogen": 0.2}, "what": "one periodic stack of amorphous Ti₀.₇Ga₀.₃O₁.₃₅N₀.₃₄ and 4H-SiC(0001), with two interfaces", "formula": "Ga12Ti28C120H24N16O62Si120", "method": "Quenched from the melt with the learned potential PET-MAD, and partly relaxed in r²SCAN with the channel's inner planes held. The barriers use this stack's line-up, HSE06 edges for the channel, and dielectric-dependent PBE0 edges for the vibrating glass. The channel is two mirrored halves, whose backs are capped with hydrogen and face each other across a gap.", "check_against_measurements": {"summary": "Barriers for holes were compared with 18 photoemission values from three groups, mostly of simple oxides on GaN. A change of insulator within one group's values was 0.63 eV off, against 1.03 eV for predicting no change, but among the metal oxides alone it was hardly better than predicting no change. Barriers for electrons failed the same check (1.6 eV off, no better than no change), and oxynitrides, the interface's own dipole and the other properties are unchecked.", "properties": {"barrier for holes": {"bar": "missed, with an error in a change of 0.63 eV, where 0.5 was allowed and predicting no change gives 1.03", "least_change_taken_as_resolved": "0.65 eV"}}, "failed": {"barrier for electrons": "an error in a change of 1.63 eV, against a bar of 0.50 and 1.60 for predicting no change"}}, "known_limit": "Against 12 measured cases on GaN and SiC, ten of this method's conduction edges were within about 0.8 eV, as often high as low. MgO's was about 3 eV too low, and that of an oxide of Al and Ti 1.5 eV too high. So a change in the barrier for electrons between insulators was no better than predicting none.", "caveats": ["By our own rule, a cell is partly crystallised if its cations' strongest Bragg peak is over half a perfect crystal's. Glassy ones have 0.15 to 0.4 of it, and some lie between.", "The hybrid's gaps of these glasses can miss those of real films by about 2 eV either way. Silica's is 9.9 eV against a measured 8.9 (Afanas'ev and Stesmans, 2000), and MgO's barriers on GaN are 2.3 eV for holes and 0.1 for electrons, against a measured 1.2 and 2.8 (Supardan and colleagues, 2019)."], "quench_ps": 14.4, "partly_crystallised": false, "strongest_bragg_peak_of_the_cations": 0.243, "barriers_ev": {"electrons": -0.143, "holes": 0.92}, "r2scan_gap_at_one_k_point_ev": 1.432, "largest_force_left_ev_angstrom": 0.078, "structure_from_learned_potential": {"lattice_angstrom": [[9.228, 5.328, 0.0], [-9.228, 5.328, 0.0], [0.0, 0.0, 45.072]], "sites_fractional": [["Si", 0.9985, 0.5044, 0.6083], ["Si", 0.1654, 0.8364, 0.6061], ["Si", 0.9931, 0.9993, 0.6091], ["Si", 0.163, 0.3383, 0.6086], ["Si", 0.3327, 0.6703, 0.6072], ["Si", 0.3321, 0.1709, 0.6081], ["Si", 0.4939, 0.4983, 0.6098], ["Si", 0.6628, 0.8363, 0.6087], ["Si", 0.4999, 0.003, 0.6079], ["Si", 0.663, 0.3316, 0.6084], ["Si", 0.8302, 0.6677, 0.6094], ["Si", 0.831, 0.1696, 0.6086], ["C", 0.1651, 0.6691, 0.5937], ["C", 0.333, 0.0043, 0.5941], ["C", 0.1635, 0.169, 0.5952], ["C", 0.3316, 0.5016, 0.5941], ["C", 0.4985, 0.8362, 0.5936], ["C", 0.4978, 0.3359, 0.5945], ["C", 0.6621, 0.6669, 0.5959], ["C", 0.8297, 0.0013, 0.5944], ["C", 0.6652, 0.1677, 0.5936], ["C", 0.8305, 0.5014, 0.5949], ["C", 0.9966, 0.8339, 0.5941], ["C", 0.9973, 0.3366, 0.5943], ["Si", 0.1662, 0.6667, 0.5519], ["Si", 0.3336, 0.0011, 0.5521], ["Si", 0.1659, 0.1672, 0.5528], ["Si", 0.3333, 0.5, 0.5524], ["Si", 0.5002, 0.834, 0.5521], ["Si", 0.4995, 0.3339, 0.5524], ["Si", 0.6656, 0.6665, 0.553], ["Si", 0.8326, 0.0002, 0.5525], ["Si", 0.6666, 0.1667, 0.5522], ["Si", 0.8329, 0.5002, 0.5527], ["Si", 0.9989, 0.8332, 0.5523], ["Si", 0.9994, 0.3338, 0.5524], ["C", 0.1667, 0.5, 0.5383], ["C", 0.3333, 0.8333, 0.5383], ["C", 0.1667, 1.0, 0.5383], ["C", 0.3333, 0.3333, 0.5383], ["C", 0.5, 0.6667, 0.5383], ["C", 0.5, 0.1667, 0.5383], ["C", 0.6667, 0.5, 0.5383], ["C", 0.8333, 0.8333, 0.5383], ["C", 0.6667, 1.0, 0.5383], ["C", 0.8333, 0.3333, 0.5383], ["C", 0.0, 0.6667, 0.5383], ["C", 0.0, 0.1667, 0.5383], ["Si", 0.1667, 0.5, 0.4963], ["Si", 0.3333, 0.8333, 0.4963], ["Si", 0.1667, 1.0, 0.4963], ["Si", 0.3333, 0.3333, 0.4963], ["Si", 0.5, 0.6667, 0.4963], ["Si", 0.5, 0.1667, 0.4963], ["Si", 0.6667, 0.5, 0.4963], ["Si", 0.8333, 0.8333, 0.4963], ["Si", 0.6667, 1.0, 0.4963], ["Si", 0.8333, 0.3333, 0.4963], ["Si", 0.0, 0.6667, 0.4963], ["Si", 0.0, 0.1667, 0.4963], ["C", 0.1667, 0.6667, 0.4823], ["C", 0.3333, 0.0, 0.4823], ["C", 0.1667, 0.1667, 0.4823], ["C", 0.3333, 0.5, 0.4823], ["C", 0.5, 0.8333, 0.4823], ["C", 0.5, 0.3333, 0.4823], ["C", 0.6667, 0.6667, 0.4823], ["C", 0.8333, 0.0, 0.4823], ["C", 0.6667, 0.1667, 0.4823], ["C", 0.8333, 0.5, 0.4823], ["C", 0.0, 0.8333, 0.4823], ["C", 0.0, 0.3333, 0.4823], ["Si", 0.1667, 0.6667, 0.4404], ["Si", 0.3333, 0.0, 0.4404], ["Si", 0.1667, 0.1667, 0.4404], ["Si", 0.3333, 0.5, 0.4404], ["Si", 0.5, 0.8333, 0.4404], ["Si", 0.5, 0.3333, 0.4404], ["Si", 0.6667, 0.6667, 0.4404], ["Si", 0.8333, 0.0, 0.4404], ["Si", 0.6667, 0.1667, 0.4404], ["Si", 0.8333, 0.5, 0.4404], ["Si", 0.0, 0.8333, 0.4404], ["Si", 0.0, 0.3333, 0.4404], ["C", 1.0, 0.5, 0.4266], ["C", 0.1667, 0.8333, 0.4266], ["C", 0.0, 0.0, 0.4266], ["C", 0.1667, 0.3333, 0.4266], ["C", 0.3333, 0.6667, 0.4266], ["C", 0.3333, 0.1667, 0.4266], ["C", 0.5, 0.5, 0.4266], ["C", 0.6667, 0.8333, 0.4266], ["C", 0.5, 1.0, 0.4266], ["C", 0.6667, 0.3333, 0.4266], ["C", 0.8333, 0.6667, 0.4266], ["C", 0.8333, 0.1667, 0.4266], ["Si", 1.0, 0.5, 0.3846], ["Si", 0.1667, 0.8333, 0.3846], ["Si", 0.0, 0.0, 0.3846], ["Si", 0.1667, 0.3333, 0.3846], ["Si", 0.3333, 0.6667, 0.3846], ["Si", 0.3333, 0.1667, 0.3846], ["Si", 0.5, 0.5, 0.3846], ["Si", 0.6667, 0.8333, 0.3846], ["Si", 0.5, 1.0, 0.3846], ["Si", 0.6667, 0.3333, 0.3846], ["Si", 0.8333, 0.6667, 0.3846], ["Si", 0.8333, 0.1667, 0.3846], ["C", 0.1667, 0.6667, 0.3706], ["C", 0.3333, 0.0, 0.3706], ["C", 0.1667, 0.1667, 0.3706], ["C", 0.3333, 0.5, 0.3706], ["C", 0.5, 0.8333, 0.3706], ["C", 0.5, 0.3333, 0.3706], ["C", 0.6667, 0.6667, 0.3706], ["C", 0.8333, 0.0, 0.3706], ["C", 0.6667, 0.1667, 0.3706], ["C", 0.8333, 0.5, 0.3706], ["C", 0.0, 0.8333, 0.3706], ["C", 0.0, 0.3333, 0.3706], ["H", 0.1667, 0.6667, 0.3468], ["H", 0.3333, 0.0, 0.3468], ["H", 0.1667, 0.1667, 0.3468], ["H", 0.3333, 0.5, 0.3468], ["H", 0.5, 0.8333, 0.3468], ["H", 0.5, 0.3333, 0.3468], ["H", 0.6667, 0.6667, 0.3468], ["H", 0.8333, 0.0, 0.3468], ["H", 0.6667, 0.1667, 0.3468], ["H", 0.8333, 0.5, 0.3468], ["H", 0.0, 0.8333, 0.3468], ["H", 0.0, 0.3333, 0.3468], ["Si", 0.0022, 0.5018, 0.0012], ["Si", 0.1704, 0.8394, 0.9999], ["Si", 0.0006, 0.0012, 0.0004], ["Si", 0.17, 0.3339, 0.0001], ["Si", 0.3346, 0.665, 0.9991], ["Si", 0.3314, 0.1659, 0.9992], ["Si", 0.5012, 0.5019, 0.9994], ["Si", 0.6702, 0.8374, 0.9989], ["Si", 0.4995, 0.0054, 0.9987], ["Si", 0.6676, 0.3369, 0.002], ["Si", 0.8371, 0.6698, 0.0009], ["Si", 0.8346, 0.1673, 0.0021], ["C", 0.1694, 0.6699, 0.0128], ["C", 0.3345, 0.0029, 0.0143], ["C", 0.1665, 0.1668, 0.014], ["C", 0.3355, 0.5004, 0.0139], ["C", 0.501, 0.8358, 0.0121], ["C", 0.4992, 0.3344, 0.0133], ["C", 0.6672, 0.6684, 0.0134], ["C", 0.835, 0.0012, 0.0143], ["C", 0.6677, 0.1691, 0.0143], ["C", 0.8354, 0.5019, 0.0151], ["C", 0.0027, 0.8364, 0.0142], ["C", 0.0034, 0.3349, 0.0143], ["Si", 0.1674, 0.6676, 0.0555], ["Si", 0.3335, 0.0005, 0.0558], ["Si", 0.1666, 0.1665, 0.0559], ["Si", 0.334, 0.5001, 0.0558], ["Si", 0.5, 0.8337, 0.055], ["Si", 0.4995, 0.3334, 0.0557], ["Si", 0.6663, 0.6669, 0.0556], ["Si", 0.8336, 0.9999, 0.0561], ["Si", 0.6664, 0.1668, 0.0561], ["Si", 0.8337, 0.5003, 0.0565], ["Si", 0.0007, 0.8342, 0.056], ["Si", 0.0008, 0.3336, 0.0562], ["C", 0.1667, 0.5, 0.0697], ["C", 0.3333, 0.8333, 0.0697], ["C", 0.1667, 1.0, 0.0697], ["C", 0.3333, 0.3333, 0.0697], ["C", 0.5, 0.6667, 0.0697], ["C", 0.5, 0.1667, 0.0697], ["C", 0.6667, 0.5, 0.0697], ["C", 0.8333, 0.8333, 0.0697], ["C", 0.6667, 1.0, 0.0697], ["C", 0.8333, 0.3333, 0.0697], ["C", 0.0, 0.6667, 0.0697], ["C", 0.0, 0.1667, 0.0697], ["Si", 0.1667, 0.5, 0.1117], ["Si", 0.3333, 0.8333, 0.1117], ["Si", 0.1667, 1.0, 0.1117], ["Si", 0.3333, 0.3333, 0.1117], ["Si", 0.5, 0.6667, 0.1117], ["Si", 0.5, 0.1667, 0.1117], ["Si", 0.6667, 0.5, 0.1117], ["Si", 0.8333, 0.8333, 0.1117], ["Si", 0.6667, 1.0, 0.1117], ["Si", 0.8333, 0.3333, 0.1117], ["Si", 0.0, 0.6667, 0.1117], ["Si", 0.0, 0.1667, 0.1117], ["C", 0.1667, 0.6667, 0.1257], ["C", 0.3333, 0.0, 0.1257], ["C", 0.1667, 0.1667, 0.1257], ["C", 0.3333, 0.5, 0.1257], ["C", 0.5, 0.8333, 0.1257], ["C", 0.5, 0.3333, 0.1257], ["C", 0.6667, 0.6667, 0.1257], ["C", 0.8333, 0.0, 0.1257], ["C", 0.6667, 0.1667, 0.1257], ["C", 0.8333, 0.5, 0.1257], ["C", 0.0, 0.8333, 0.1257], ["C", 0.0, 0.3333, 0.1257], ["Si", 0.1667, 0.6667, 0.1676], ["Si", 0.3333, 0.0, 0.1676], ["Si", 0.1667, 0.1667, 0.1676], ["Si", 0.3333, 0.5, 0.1676], ["Si", 0.5, 0.8333, 0.1676], ["Si", 0.5, 0.3333, 0.1676], ["Si", 0.6667, 0.6667, 0.1676], ["Si", 0.8333, 0.0, 0.1676], ["Si", 0.6667, 0.1667, 0.1676], ["Si", 0.8333, 0.5, 0.1676], ["Si", 0.0, 0.8333, 0.1676], ["Si", 0.0, 0.3333, 0.1676], ["C", 1.0, 0.5, 0.1814], ["C", 0.1667, 0.8333, 0.1814], ["C", 0.0, 0.0, 0.1814], ["C", 0.1667, 0.3333, 0.1814], ["C", 0.3333, 0.6667, 0.1814], ["C", 0.3333, 0.1667, 0.1814], ["C", 0.5, 0.5, 0.1814], ["C", 0.6667, 0.8333, 0.1814], ["C", 0.5, 1.0, 0.1814], ["C", 0.6667, 0.3333, 0.1814], ["C", 0.8333, 0.6667, 0.1814], ["C", 0.8333, 0.1667, 0.1814], ["Si", 1.0, 0.5, 0.2235], ["Si", 0.1667, 0.8333, 0.2235], ["Si", 0.0, 0.0, 0.2235], ["Si", 0.1667, 0.3333, 0.2235], ["Si", 0.3333, 0.6667, 0.2235], ["Si", 0.3333, 0.1667, 0.2235], ["Si", 0.5, 0.5, 0.2235], ["Si", 0.6667, 0.8333, 0.2235], ["Si", 0.5, 1.0, 0.2235], ["Si", 0.6667, 0.3333, 0.2235], ["Si", 0.8333, 0.6667, 0.2235], ["Si", 0.8333, 0.1667, 0.2235], ["C", 0.1667, 0.6667, 0.2374], ["C", 0.3333, 0.0, 0.2374], ["C", 0.1667, 0.1667, 0.2374], ["C", 0.3333, 0.5, 0.2374], ["C", 0.5, 0.8333, 0.2374], ["C", 0.5, 0.3333, 0.2374], ["C", 0.6667, 0.6667, 0.2374], ["C", 0.8333, 0.0, 0.2374], ["C", 0.6667, 0.1667, 0.2374], ["C", 0.8333, 0.5, 0.2374], ["C", 0.0, 0.8333, 0.2374], ["C", 0.0, 0.3333, 0.2374], ["H", 0.1667, 0.6667, 0.2612], ["H", 0.3333, 0.0, 0.2612], ["H", 0.1667, 0.1667, 0.2612], ["H", 0.3333, 0.5, 0.2612], ["H", 0.5, 0.8333, 0.2612], ["H", 0.5, 0.3333, 0.2612], ["H", 0.6667, 0.6667, 0.2612], ["H", 0.8333, 0.0, 0.2612], ["H", 0.6667, 0.1667, 0.2612], ["H", 0.8333, 0.5, 0.2612], ["H", 0.0, 0.8333, 0.2612], ["H", 0.0, 0.3333, 0.2612], ["O", 0.6046, 0.1985, 0.7478], ["Ti", 0.3137, 0.5213, 0.6694], ["Ti", 0.1566, 0.1787, 0.9362], ["Ti", 0.8108, 0.2021, 0.8248], ["Ti", 0.8452, 0.7153, 0.685], ["O", 0.506, 0.0033, 0.6444], ["N", 0.0143, 0.6993, 0.9093], ["O", 0.5765, 0.4312, 0.8069], ["O", 0.4832, 0.1786, 0.9055], ["N", 0.2466, 0.6345, 0.7511], ["O", 0.1628, 0.3616, 0.6449], ["Ti", 0.7098, 0.3801, 0.7226], ["O", 0.29, 0.3222, 0.9104], ["O", 0.1806, 0.863, 0.816], ["Ti", 0.499, 0.8409, 0.6707], ["Ga", 0.6784, 0.5278, 0.9438], ["Ti", 0.1631, 0.4528, 0.8665], ["N", 0.4375, 0.6827, 0.7019], ["O", 0.8316, 0.172, 0.9653], ["Ti", 0.5508, 0.2687, 0.7822], ["O", 0.1492, 0.3537, 0.7446], ["O", 0.5056, 0.5026, 0.9618], ["O", 0.6583, 0.8479, 0.6454], ["O", 0.3156, 0.1573, 0.9631], ["N", 0.3261, 0.3753, 0.7006], ["Ga", 0.4427, 0.3207, 0.6744], ["O", 0.8106, 0.864, 0.6995], ["O", 0.3295, 0.6379, 0.9632], ["O", 0.1821, 0.3299, 0.9635], ["O", 0.2701, 0.893, 0.7494], ["N", 0.3409, 0.678, 0.645], ["Ti", 0.6374, 0.3162, 0.885], ["O", 0.018, 0.0098, 0.8038], ["Ti", 0.3281, 0.5189, 0.7321], ["O", 0.9886, 0.2819, 0.8608], ["N", 0.9847, 0.9893, 0.6468], ["O", 0.3197, 0.8399, 0.6896], ["O", 0.8203, 0.3183, 0.9107], ["O", 0.6358, 0.4437, 0.7558], ["O", 0.7377, 0.5517, 0.7044], ["Ti", 0.8227, 0.9566, 0.9322], ["O", 0.2285, 0.1111, 0.8535], ["Ti", 0.3718, 0.8017, 0.7281], ["Ga", 0.7785, 0.2015, 0.7601], ["Ga", 0.6517, 0.1733, 0.6696], ["N", 0.8247, 0.0564, 0.7521], ["N", 0.8858, 0.4016, 0.7473], ["O", 0.7338, 0.0098, 0.8228], ["Ti", 0.8331, 0.3298, 0.9493], ["O", 0.7319, 0.7775, 0.7654], ["N", 0.8452, 0.6707, 0.9634], ["Ti", 0.1464, 0.2161, 0.7162], ["Ti", 0.5628, 0.8249, 0.8239], ["O", 0.3099, 0.4519, 0.8483], ["O", 0.6828, 0.2227, 0.8009], ["O", 0.9577, 0.2959, 0.7974], ["Ti", 0.9979, 0.8121, 0.9395], ["O", 0.1005, 0.0728, 0.7461], ["O", 0.9916, 0.4843, 0.9646], ["O", 0.0085, 0.5181, 0.645], ["O", 0.4921, 0.6722, 0.9146], ["Ti", 0.0474, 0.4464, 0.7673], ["Ti", 0.3518, 0.5324, 0.9333], ["Ga", 0.512, 0.8527, 0.8998], ["Ti", 0.8542, 0.675, 0.8878], ["O", 0.8872, 0.6601, 0.848], ["N", 0.3526, 0.8675, 0.9095], ["O", 0.8246, 0.6654, 0.6456], ["O", 0.4975, 0.3431, 0.8638], ["O", 0.8225, 0.3332, 0.6923], ["N", 0.0387, 0.7587, 0.696], ["O", 0.5819, 0.6589, 0.8187], ["Ti", 0.1437, 0.6959, 0.6731], ["O", 0.5299, 0.8768, 0.7505], ["O", 0.3261, 0.1669, 0.6454], ["O", 0.6449, 0.3137, 0.6438], ["N", 0.0711, 0.5968, 0.7976], ["O", 0.4695, 0.4787, 0.6469], ["O", 0.1435, 0.6173, 0.8595], ["Ti", 0.0558, 0.6834, 0.8311], ["O", 0.3659, 0.1558, 0.7927], ["O", 0.9992, 0.0007, 0.9628], ["N", 0.6458, 0.0015, 0.6941], ["O", 0.1726, 0.8555, 0.9634], ["Ga", 0.3518, 0.0047, 0.9367], ["N", 0.7025, 0.4978, 0.9042], ["Ti", 0.6914, 0.9151, 0.7273], ["O", 0.446, 0.5402, 0.7626], ["Ga", 0.8426, 0.0153, 0.6683], ["O", 0.5495, 0.2575, 0.6954], ["O", 0.1484, 0.5182, 0.6894], ["O", 0.9829, 0.8157, 0.7554], ["Ga", 0.1861, 0.701, 0.9005], ["O", 0.6926, 0.8562, 0.9631], ["Ga", 0.8468, 0.1822, 0.8897], ["Ti", 0.9294, 0.9561, 0.769], ["O", 0.6803, 0.353, 0.9646], ["O", 0.4959, 0.0255, 0.9633], ["O", 0.1997, 0.0472, 0.9157], ["Ga", 0.4845, 0.4723, 0.8365], ["O", 0.3985, 0.7978, 0.8057], ["N", 0.8326, 0.177, 0.6469], ["O", 0.1996, 0.5196, 0.9061], ["O", 0.9959, 0.1953, 0.6933], ["Ga", 0.1529, 0.0022, 0.6616], ["Ti", 0.3256, 0.1937, 0.8856], ["Ti", 0.2427, 0.7607, 0.7833], ["O", 0.1675, 0.8437, 0.643], ["Ga", 0.1996, 0.0477, 0.8145], ["O", 0.7081, 0.0004, 0.9058], ["Ti", 0.1243, 0.9091, 0.7296], ["Ti", 0.9712, 0.3426, 0.672], ["N", 0.8577, 0.8279, 0.9122], ["Ti", 0.6182, 0.5906, 0.7773], ["O", 0.5184, 0.81, 0.8609], ["O", 0.9822, 0.1456, 0.9175], ["O", 0.7229, 0.2269, 0.8611], ["O", 0.1974, 0.0675, 0.6993]]}, "structure_after_r2scan": {"lattice_angstrom": [[9.228, 5.328, 0.0], [-9.228, 5.328, 0.0], [0.0, 0.0, 45.072]], "sites_fractional": [["Si", 0.9996, 0.5019, 0.6083], ["Si", 0.1658, 0.8334, 0.6065], ["Si", 0.9934, 0.9978, 0.6085], ["Si", 0.1639, 0.3357, 0.6082], ["Si", 0.335, 0.6673, 0.6069], ["Si", 0.3321, 0.1677, 0.6076], ["Si", 0.4956, 0.4962, 0.6089], ["Si", 0.6639, 0.8337, 0.6076], ["Si", 0.5005, 0.0003, 0.6077], ["Si", 0.6615, 0.3306, 0.6082], ["Si", 0.8309, 0.6658, 0.6097], ["Si", 0.8324, 0.1695, 0.6079], ["C", 0.1665, 0.6671, 0.594], ["C", 0.3333, 0.0012, 0.5942], ["C", 0.1641, 0.1669, 0.5949], ["C", 0.3324, 0.499, 0.5938], ["C", 0.4991, 0.8344, 0.5932], ["C", 0.4977, 0.3333, 0.594], ["C", 0.6638, 0.6649, 0.5955], ["C", 0.8305, 0.0006, 0.5939], ["C", 0.6651, 0.1671, 0.5938], ["C", 0.8309, 0.4993, 0.5953], ["C", 0.9975, 0.832, 0.5943], ["C", 0.999, 0.3356, 0.5939], ["Si", 0.1665, 0.6665, 0.552], ["Si", 0.3336, 0.0004, 0.5521], ["Si", 0.1661, 0.1668, 0.5526], ["Si", 0.3333, 0.4995, 0.5522], ["Si", 0.5, 0.8337, 0.5518], ["Si", 0.4994, 0.3334, 0.5522], ["Si", 0.666, 0.666, 0.5528], ["Si", 0.8329, 0.0002, 0.5523], ["Si", 0.6665, 0.1666, 0.5522], ["Si", 0.8329, 0.4998, 0.5528], ["Si", 0.9991, 0.8328, 0.5524], ["Si", 0.9998, 0.3337, 0.5522], ["C", 0.1667, 0.5, 0.5383], ["C", 0.3333, 0.8333, 0.5383], ["C", 0.1667, 1.0, 0.5383], ["C", 0.3333, 0.3333, 0.5383], ["C", 0.5, 0.6667, 0.5383], ["C", 0.5, 0.1667, 0.5383], ["C", 0.6667, 0.5, 0.5383], ["C", 0.8333, 0.8333, 0.5383], ["C", 0.6667, 1.0, 0.5383], ["C", 0.8333, 0.3333, 0.5383], ["C", 0.0, 0.6667, 0.5383], ["C", 0.0, 0.1667, 0.5383], ["Si", 0.1667, 0.5, 0.4963], ["Si", 0.3333, 0.8333, 0.4963], ["Si", 0.1667, 1.0, 0.4963], ["Si", 0.3333, 0.3333, 0.4963], ["Si", 0.5, 0.6667, 0.4963], ["Si", 0.5, 0.1667, 0.4963], ["Si", 0.6667, 0.5, 0.4963], ["Si", 0.8333, 0.8333, 0.4963], ["Si", 0.6667, 1.0, 0.4963], ["Si", 0.8333, 0.3333, 0.4963], ["Si", 0.0, 0.6667, 0.4963], ["Si", 0.0, 0.1667, 0.4963], ["C", 0.1667, 0.6667, 0.4823], ["C", 0.3333, 0.0, 0.4823], ["C", 0.1667, 0.1667, 0.4823], ["C", 0.3333, 0.5, 0.4823], ["C", 0.5, 0.8333, 0.4823], ["C", 0.5, 0.3333, 0.4823], ["C", 0.6667, 0.6667, 0.4823], ["C", 0.8333, 0.0, 0.4823], ["C", 0.6667, 0.1667, 0.4823], ["C", 0.8333, 0.5, 0.4823], ["C", 0.0, 0.8333, 0.4823], ["C", 0.0, 0.3333, 0.4823], ["Si", 0.1667, 0.6667, 0.4404], ["Si", 0.3333, 0.0, 0.4404], ["Si", 0.1667, 0.1667, 0.4404], ["Si", 0.3333, 0.5, 0.4404], ["Si", 0.5, 0.8333, 0.4404], ["Si", 0.5, 0.3333, 0.4404], ["Si", 0.6667, 0.6667, 0.4404], ["Si", 0.8333, 0.0, 0.4404], ["Si", 0.6667, 0.1667, 0.4404], ["Si", 0.8333, 0.5, 0.4404], ["Si", 0.0, 0.8333, 0.4404], ["Si", 0.0, 0.3333, 0.4404], ["C", 1.0, 0.5, 0.4266], ["C", 0.1667, 0.8333, 0.4266], ["C", 0.0, 0.0, 0.4266], ["C", 0.1667, 0.3333, 0.4266], ["C", 0.3333, 0.6667, 0.4266], ["C", 0.3333, 0.1667, 0.4266], ["C", 0.5, 0.5, 0.4266], ["C", 0.6667, 0.8333, 0.4266], ["C", 0.5, 1.0, 0.4266], ["C", 0.6667, 0.3333, 0.4266], ["C", 0.8333, 0.6667, 0.4266], ["C", 0.8333, 0.1667, 0.4266], ["Si", 1.0, 0.5, 0.3846], ["Si", 0.1667, 0.8333, 0.3846], ["Si", 0.0, 0.0, 0.3846], ["Si", 0.1667, 0.3333, 0.3846], ["Si", 0.3333, 0.6667, 0.3846], ["Si", 0.3333, 0.1667, 0.3846], ["Si", 0.5, 0.5, 0.3846], ["Si", 0.6667, 0.8333, 0.3846], ["Si", 0.5, 1.0, 0.3846], ["Si", 0.6667, 0.3333, 0.3846], ["Si", 0.8333, 0.6667, 0.3846], ["Si", 0.8333, 0.1667, 0.3846], ["C", 0.1667, 0.6667, 0.3706], ["C", 0.3333, 0.0, 0.3706], ["C", 0.1667, 0.1667, 0.3706], ["C", 0.3333, 0.5, 0.3706], ["C", 0.5, 0.8333, 0.3706], ["C", 0.5, 0.3333, 0.3706], ["C", 0.6667, 0.6667, 0.3706], ["C", 0.8333, 0.0, 0.3706], ["C", 0.6667, 0.1667, 0.3706], ["C", 0.8333, 0.5, 0.3706], ["C", 0.0, 0.8333, 0.3706], ["C", 0.0, 0.3333, 0.3706], ["H", 0.1667, 0.6667, 0.3468], ["H", 0.3333, 0.0, 0.3468], ["H", 0.1667, 0.1667, 0.3468], ["H", 0.3333, 0.5, 0.3468], ["H", 0.5, 0.8333, 0.3468], ["H", 0.5, 0.3333, 0.3468], ["H", 0.6667, 0.6667, 0.3468], ["H", 0.8333, 0.0, 0.3468], ["H", 0.6667, 0.1667, 0.3468], ["H", 0.8333, 0.5, 0.3468], ["H", 0.0, 0.8333, 0.3468], ["H", 0.0, 0.3333, 0.3468], ["Si", 0.0018, 0.4991, 0.0011], ["Si", 0.1712, 0.8359, 1.0], ["Si", 0.0005, 0.9975, 0.0003], ["Si", 0.1697, 0.3311, 0.9998], ["Si", 0.3352, 0.663, 0.9992], ["Si", 0.3301, 0.1649, 0.9998], ["Si", 0.5017, 0.4989, 0.9996], ["Si", 0.6703, 0.8346, 0.9986], ["Si", 0.4984, 0.0021, 0.9986], ["Si", 0.6672, 0.3335, 0.0019], ["Si", 0.8367, 0.6662, 0.0004], ["Si", 0.8342, 0.1656, 0.0018], ["C", 0.1696, 0.667, 0.0129], ["C", 0.3342, 0.0011, 0.0142], ["C", 0.1649, 0.1645, 0.0143], ["C", 0.3354, 0.498, 0.0137], ["C", 0.5013, 0.8337, 0.012], ["C", 0.4995, 0.3321, 0.0135], ["C", 0.6676, 0.6663, 0.0133], ["C", 0.835, 0.9993, 0.0139], ["C", 0.6667, 0.1658, 0.0142], ["C", 0.8351, 0.4992, 0.015], ["C", 0.0028, 0.8331, 0.014], ["C", 0.0035, 0.3329, 0.0141], ["Si", 0.1673, 0.6669, 0.0555], ["Si", 0.3333, 0.0002, 0.0557], ["Si", 0.1659, 0.166, 0.0559], ["Si", 0.3339, 0.4996, 0.0557], ["Si", 0.5002, 0.8333, 0.0549], ["Si", 0.4996, 0.333, 0.0558], ["Si", 0.6664, 0.6665, 0.0555], ["Si", 0.8337, 0.9997, 0.0559], ["Si", 0.6661, 0.1662, 0.056], ["Si", 0.8336, 0.4999, 0.0563], ["Si", 0.0006, 0.8335, 0.0559], ["Si", 0.001, 0.3332, 0.056], ["C", 0.1667, 0.5, 0.0697], ["C", 0.3333, 0.8333, 0.0697], ["C", 0.1667, 1.0, 0.0697], ["C", 0.3333, 0.3333, 0.0697], ["C", 0.5, 0.6667, 0.0697], ["C", 0.5, 0.1667, 0.0697], ["C", 0.6667, 0.5, 0.0697], ["C", 0.8333, 0.8333, 0.0697], ["C", 0.6667, 1.0, 0.0697], ["C", 0.8333, 0.3333, 0.0697], ["C", 0.0, 0.6667, 0.0697], ["C", 0.0, 0.1667, 0.0697], ["Si", 0.1667, 0.5, 0.1117], ["Si", 0.3333, 0.8333, 0.1117], ["Si", 0.1667, 1.0, 0.1117], ["Si", 0.3333, 0.3333, 0.1117], ["Si", 0.5, 0.6667, 0.1117], ["Si", 0.5, 0.1667, 0.1117], ["Si", 0.6667, 0.5, 0.1117], ["Si", 0.8333, 0.8333, 0.1117], ["Si", 0.6667, 1.0, 0.1117], ["Si", 0.8333, 0.3333, 0.1117], ["Si", 0.0, 0.6667, 0.1117], ["Si", 0.0, 0.1667, 0.1117], ["C", 0.1667, 0.6667, 0.1257], ["C", 0.3333, 0.0, 0.1257], ["C", 0.1667, 0.1667, 0.1257], ["C", 0.3333, 0.5, 0.1257], ["C", 0.5, 0.8333, 0.1257], ["C", 0.5, 0.3333, 0.1257], ["C", 0.6667, 0.6667, 0.1257], ["C", 0.8333, 0.0, 0.1257], ["C", 0.6667, 0.1667, 0.1257], ["C", 0.8333, 0.5, 0.1257], ["C", 0.0, 0.8333, 0.1257], ["C", 0.0, 0.3333, 0.1257], ["Si", 0.1667, 0.6667, 0.1676], ["Si", 0.3333, 0.0, 0.1676], ["Si", 0.1667, 0.1667, 0.1676], ["Si", 0.3333, 0.5, 0.1676], ["Si", 0.5, 0.8333, 0.1676], ["Si", 0.5, 0.3333, 0.1676], ["Si", 0.6667, 0.6667, 0.1676], ["Si", 0.8333, 0.0, 0.1676], ["Si", 0.6667, 0.1667, 0.1676], ["Si", 0.8333, 0.5, 0.1676], ["Si", 0.0, 0.8333, 0.1676], ["Si", 0.0, 0.3333, 0.1676], ["C", 1.0, 0.5, 0.1814], ["C", 0.1667, 0.8333, 0.1814], ["C", 0.0, 0.0, 0.1814], ["C", 0.1667, 0.3333, 0.1814], ["C", 0.3333, 0.6667, 0.1814], ["C", 0.3333, 0.1667, 0.1814], ["C", 0.5, 0.5, 0.1814], ["C", 0.6667, 0.8333, 0.1814], ["C", 0.5, 1.0, 0.1814], ["C", 0.6667, 0.3333, 0.1814], ["C", 0.8333, 0.6667, 0.1814], ["C", 0.8333, 0.1667, 0.1814], ["Si", 1.0, 0.5, 0.2235], ["Si", 0.1667, 0.8333, 0.2235], ["Si", 0.0, 0.0, 0.2235], ["Si", 0.1667, 0.3333, 0.2235], ["Si", 0.3333, 0.6667, 0.2235], ["Si", 0.3333, 0.1667, 0.2235], ["Si", 0.5, 0.5, 0.2235], ["Si", 0.6667, 0.8333, 0.2235], ["Si", 0.5, 1.0, 0.2235], ["Si", 0.6667, 0.3333, 0.2235], ["Si", 0.8333, 0.6667, 0.2235], ["Si", 0.8333, 0.1667, 0.2235], ["C", 0.1667, 0.6667, 0.2374], ["C", 0.3333, 0.0, 0.2374], ["C", 0.1667, 0.1667, 0.2374], ["C", 0.3333, 0.5, 0.2374], ["C", 0.5, 0.8333, 0.2374], ["C", 0.5, 0.3333, 0.2374], ["C", 0.6667, 0.6667, 0.2374], ["C", 0.8333, 0.0, 0.2374], ["C", 0.6667, 0.1667, 0.2374], ["C", 0.8333, 0.5, 0.2374], ["C", 0.0, 0.8333, 0.2374], ["C", 0.0, 0.3333, 0.2374], ["H", 0.1667, 0.6667, 0.2612], ["H", 0.3333, 0.0, 0.2612], ["H", 0.1667, 0.1667, 0.2612], ["H", 0.3333, 0.5, 0.2612], ["H", 0.5, 0.8333, 0.2612], ["H", 0.5, 0.3333, 0.2612], ["H", 0.6667, 0.6667, 0.2612], ["H", 0.8333, 0.0, 0.2612], ["H", 0.6667, 0.1667, 0.2612], ["H", 0.8333, 0.5, 0.2612], ["H", 0.0, 0.8333, 0.2612], ["H", 0.0, 0.3333, 0.2612], ["O", 0.6165, 0.176, 0.7472], ["Ti", 0.33, 0.5117, 0.6691], ["Ti", 0.1654, 0.1673, 0.9376], ["Ti", 0.8271, 0.1759, 0.8262], ["Ti", 0.841, 0.6818, 0.6867], ["O", 0.5096, 0.9977, 0.6445], ["N", 0.0175, 0.6803, 0.9096], ["O", 0.5632, 0.3891, 0.8076], ["O", 0.4902, 0.1543, 0.9057], ["N", 0.26, 0.6029, 0.7524], ["O", 0.1632, 0.3562, 0.6446], ["Ti", 0.723, 0.3548, 0.724], ["O", 0.2833, 0.2954, 0.9083], ["O", 0.195, 0.8295, 0.8175], ["Ti", 0.4964, 0.8323, 0.6692], ["Ga", 0.6778, 0.5195, 0.9434], ["Ti", 0.1672, 0.4202, 0.8692], ["N", 0.4399, 0.6587, 0.7003], ["O", 0.8311, 0.1739, 0.9651], ["Ti", 0.5655, 0.2394, 0.7833], ["O", 0.17, 0.3294, 0.7453], ["O", 0.5043, 0.4948, 0.962], ["O", 0.6604, 0.8434, 0.644], ["O", 0.3109, 0.1629, 0.964], ["N", 0.3353, 0.354, 0.6989], ["Ga", 0.4702, 0.3116, 0.6721], ["O", 0.8048, 0.8194, 0.7028], ["O", 0.3323, 0.6381, 0.9631], ["O", 0.1836, 0.3262, 0.963], ["O", 0.2649, 0.8519, 0.7503], ["N", 0.3499, 0.6718, 0.6449], ["Ti", 0.6444, 0.294, 0.8855], ["O", 0.038, 0.9848, 0.8045], ["Ti", 0.3473, 0.4913, 0.7322], ["O", 0.9912, 0.2547, 0.8614], ["N", 0.9844, 0.9888, 0.6463], ["O", 0.3297, 0.8284, 0.6901], ["O", 0.8279, 0.3045, 0.9097], ["O", 0.6745, 0.428, 0.7598], ["O", 0.7242, 0.5127, 0.7038], ["Ti", 0.8278, 0.9395, 0.9321], ["O", 0.2407, 0.0813, 0.854], ["Ti", 0.3695, 0.7678, 0.7275], ["Ga", 0.7888, 0.1713, 0.7611], ["Ga", 0.6644, 0.1709, 0.6686], ["N", 0.8351, 0.0276, 0.7519], ["N", 0.9023, 0.3697, 0.7481], ["O", 0.7514, 0.9839, 0.8239], ["Ti", 0.8347, 0.3296, 0.9484], ["O", 0.7505, 0.7543, 0.7762], ["N", 0.8441, 0.6638, 0.9628], ["Ti", 0.1549, 0.1915, 0.7158], ["Ti", 0.5807, 0.7983, 0.824], ["O", 0.3065, 0.4199, 0.8486], ["O", 0.6996, 0.1943, 0.8002], ["O", 0.9711, 0.2643, 0.7987], ["Ti", 0.0034, 0.7974, 0.939], ["O", 0.1137, 0.0497, 0.7467], ["O", 0.9914, 0.4824, 0.9645], ["O", 0.0133, 0.5141, 0.6449], ["O", 0.4941, 0.6516, 0.9147], ["Ti", 0.0626, 0.4146, 0.7682], ["Ti", 0.3534, 0.5232, 0.9359], ["Ga", 0.5164, 0.8297, 0.8989], ["Ti", 0.8586, 0.6551, 0.8875], ["O", 0.8934, 0.6252, 0.8486], ["N", 0.3539, 0.8403, 0.908], ["O", 0.8261, 0.6612, 0.646], ["O", 0.5015, 0.3178, 0.8652], ["O", 0.8353, 0.3258, 0.6925], ["N", 0.0387, 0.7305, 0.6965], ["O", 0.5865, 0.6231, 0.8218], ["Ti", 0.1468, 0.6813, 0.6724], ["O", 0.5372, 0.8595, 0.7459], ["O", 0.3273, 0.1613, 0.6449], ["O", 0.6363, 0.3115, 0.6441], ["N", 0.0837, 0.5655, 0.7986], ["O", 0.4737, 0.4733, 0.646], ["O", 0.1469, 0.5839, 0.861], ["Ti", 0.0641, 0.651, 0.8316], ["O", 0.3816, 0.1137, 0.7928], ["O", 0.0003, 0.9908, 0.9627], ["N", 0.6729, 0.9897, 0.6912], ["O", 0.1759, 0.846, 0.9632], ["Ga", 0.3536, 0.9742, 0.9347], ["N", 0.7078, 0.4805, 0.9046], ["Ti", 0.703, 0.8981, 0.7245], ["O", 0.4792, 0.5215, 0.7596], ["Ga", 0.837, 0.0107, 0.6654], ["O", 0.556, 0.2291, 0.6956], ["O", 0.1546, 0.5099, 0.689], ["O", 0.9809, 0.7894, 0.7541], ["Ga", 0.1848, 0.672, 0.901], ["O", 0.6931, 0.8475, 0.9627], ["Ga", 0.8517, 0.161, 0.8911], ["Ti", 0.9391, 0.9316, 0.7706], ["O", 0.6792, 0.3464, 0.9645], ["O", 0.4934, 0.0179, 0.9631], ["O", 0.2077, 0.025, 0.9174], ["Ga", 0.4814, 0.4386, 0.8379], ["O", 0.4242, 0.7762, 0.8035], ["N", 0.8354, 0.179, 0.646], ["O", 0.1987, 0.4955, 0.9086], ["O", 0.0106, 0.1894, 0.6933], ["Ga", 0.1519, 0.9971, 0.6602], ["Ti", 0.3298, 0.1668, 0.8865], ["Ti", 0.2571, 0.73, 0.7839], ["O", 0.1685, 0.838, 0.6434], ["Ga", 0.2163, 0.0158, 0.815], ["O", 0.7098, 0.9792, 0.9057], ["Ti", 0.128, 0.8843, 0.73], ["Ti", 0.9896, 0.3365, 0.6729], ["N", 0.8662, 0.8139, 0.9112], ["Ti", 0.6367, 0.5627, 0.7809], ["O", 0.5248, 0.7867, 0.8601], ["O", 0.9831, 0.1277, 0.9179], ["O", 0.7261, 0.2047, 0.8609], ["O", 0.1918, 0.0397, 0.6986]]}, "definitions": "The barrier for holes is the channel's valence edge less the insulator's, and that for electrons is the insulator's conduction edge less the channel's. By our own rule, the glass's valence edge passes over one filled level for every 20 anions, which in oxides usually puts it 0.2 to 0.7 eV under the highest, and with nitrogen can put it further. Its conduction edge passes over up to as many empty levels that are spread over fewer than ten atoms.", "run_times": ["r²SCAN and HSE06 on the channel's crystal (8 atoms): 8 s on 16 vCPUs (Intel Xeon).", "melt, quench and vibrations of the glass with PET-MAD, 6 runs (110 atoms): 1,100 to 2,588 s each on 4 vCPUs (AMD EPYC, Intel Xeon).", "r²SCAN relaxation of the glass in the DFT code, 6 runs (110 atoms): 147 to 599 s each on 16 vCPUs (Intel Xeon).", "levels of the glass in the DFT code, once with HSE06 and twice with dielectric-dependent PBE0, 6 runs (110 atoms): 507 to 855 s each on 16 vCPUs (Intel Xeon).", "melt and quench of the insulator on the channel with PET-MAD, 10 runs (286 atoms): 1,445 to 2,382 s each on 16 vCPUs (AMD EPYC).", "r²SCAN relaxation of the stack in the DFT code, 10 runs (382 atoms): 236 to 511 s each on 16 vCPUs (Intel Xeon)."]}